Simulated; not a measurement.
{"formula": "Zn4P6N12Se", "space_group": "I-43m", "property": "second-order optical susceptibility", "method": {"name": "r²SCAN perturbation theory to third order, for the electrons at low frequency with the ions held", "program": "The DFT code, with our own scripts for the figures over directions", "known_error": "In our tests on 17 crystals with gaps over 1.5 eV in r²SCAN, a main entry was typically 15% from the one measured with infrared light and at worst 3 times it, in NaNO₂, and small entries were far rougher."}, "notes": ["The response has local fields but no excitons, and keeps r²SCAN's own gap, which is about 4.9 eV on its k-mesh, though a mesh can miss the band edges.", "d is half of χ⁽²⁾, in Voigt's notation with x, y and z along a, b and c. Symmetry, and Kleinman's at low frequency, gives the entries that aren't listed, and all change sign in the inverted crystal.", "A powder's d is Kurtz and Perry's root mean square over orientations, which ignores phase matching. The largest d is a size, without its sign.", "Miller's ratio is the powder's d over the cube of the mean linear susceptibility.", "A direction in square brackets is a lattice vector's.", "The remaining notes are on the crystal's structure and ground state.", "The gap in r²SCAN is typically 20 to 30% too narrow, by our tests."], "values": {"powder_d_pm_per_V": 2.59, "largest_d_with_pump_and_harmonic_polarised_alike_pm_per_V": 3.54, "light_polarised_for_that_d": "along [111]", "d_pm_per_V": {"d14": 3.07}, "refractive_index": 2.074, "miller_ratio_pm_per_V": 0.072}, "structure": {"cell": {"a": 8.226}, "sites": [["Zn", "8c", 0.1716, 0.1716, 0.1716], ["P", "12d", 0.25, 0.5, 0], ["N", "24g", 0.141, 0.141, 0.4128], ["Se", "2a", 0, 0, 0]], "relaxed_in": "r²SCAN", "starting_structure": "a calculated one from the Open Quantum Materials Database"}, "ground_state": {"method": "r²SCAN", "program": "dft", "energy_above_hull_meV_per_atom": 0, "magnetic_order": "none"}, "run_times": {"this_property": ["r²SCAN DFPT Raman tensors and χ⁽²⁾ with their ground state (23 atoms, 3×3×3 k-mesh, further k-points of its own for the field's response): 74 s on 16 vCPUs (AMD EPYC)."]}}